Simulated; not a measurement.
{"formula": "K3Cu2PuCl9", "space_group": "C2/m", "property": "magnetic ground state among collinear orders", "method": {"name": "r²SCAN+rVV10", "program": "dft", "known_error": "On compounds of Ce, Yb and the actinides in our tests, it told rightly whether a magnet has a net moment or is an antiferromagnet in 29 of 41, and gave moments to 30 of 43 that have no magnetic order."}, "notes": ["The moments are spins alone, and a site's is that within a sphere whose radius is about 0.4 of its atom's shortest bond.", "A label such as Cl2 counts that element's sites, in the structure's order.", "The values with spin–orbit coupling rest on a further run, with no atom moved and the spins started along c. All the others leave it out. A small change in an actinide's spin doesn't show that the coupling matters little.", "The polarisation is averaged over about 0.1 eV.", "r²SCAN binds monovalent Cu in halides too weakly against divalent Cu and the metal, by 0.3 to 0.5 eV for each Cu atom in our tests against measurement. So it makes the real CuCl, CuBr and CuI unstable, and halides with less Cu too stable.", "A partly filled 5f shell has several states in r²SCAN, and a calculation can end in one that is up to 0.1 eV per atom above the lowest, with another gap and another ranking of the magnetic orders. An order of the 5f electrons can distort a crystal far more here than it really does: in our tests it strained a cubic one by 3.5%.", "The moments on plutonium are the spins alone, without the orbital moment, which opposes the spin and is usually as large or larger. The real moments on plutonium, and their order, may be quite different, or they may vanish. With five 5f electrons plutonium's real moment is about 1 μB at most, and with six it is zero, so a larger spin here doesn't mean a larger real moment.", "Without a U, r²SCAN+rVV10 can turn an insulating oxide or halide with moments into a metal.", "r²SCAN+rVV10 can give a metal moments that are too large, or that the real one lacks, and can choose the wrong order."], "caution": "Some of these results are doubtful; see the notes after them.", "values": {"magnetic_order": "ferrimagnetic", "kind_of_order_is_decided_in_this_method": true, "net_moment_μB_per_formula_unit": 4.0, "magnetisation_T": 0.12, "site_moments_μB": {"Cu": -0.28, "Pu": 4.48, "Cl2": -0.05, "Cl4": -0.03}, "spin_polarisation_at_fermi_level_percent": 100, "whole_band_gap_of_the_insulating_spin_eV": 2.46, "with_spin_orbit": {"sizes_of_spin_moments_μB": {"Cu": 0.25, "Pu": 4.26}, "net_spin_moment_μB_per_formula_unit": 3.87}, "without_it_on_the_same_k_points": {"sizes_of_spin_moments_μB": {"Cu": 0.28, "Pu": 4.48}, "net_spin_moment_μB_per_formula_unit": 4.0}, "list_of_orders_from_another_structure_or_filling": [{"order": "parallel spins on Pu with Cu opposed", "energy_meV_per_magnetic_atom": 0}, {"order": "spins opposed in none of the Pu–Pu pairs at 7.03 Å and all at 8.98 Å", "energy_meV_per_magnetic_atom": 16.1}, {"order": "spins opposed in 2/3 of the Pu–Pu pairs at 7.03 Å and all at 8.98 Å", "energy_meV_per_magnetic_atom": 21}, {"order": "spins opposed in 1/3 of the Pu–Pu pairs at 7.03 Å and half at 8.98 Å", "energy_meV_per_magnetic_atom": 30}]}, "structure": {"cell": {"a": 12.513, "b": 6.884, "c": 8.962, "beta": 92.78}, "sites": [["K", "2a", 0, 0, 0], ["K", "4i", 0.3311, 0, 0.72], ["Cu", "4i", 0.3356, 0, 0.1411], ["Pu", "2c", 0, 0, 0.5], ["Cl", "2b", 0, 0.5, 0], ["Cl", "4e", 0.25, 0.25, 0], ["Cl", "4i", 0.1463, 0, 0.2981], ["Cl", "8j", 0.1057, 0.2633, 0.6667]], "relaxed_in": "r²SCAN+rVV10", "starting_structure": "a calculated one from the Alexandria database"}, "ground_state": {"method": "r²SCAN+rVV10", "program": "dft", "energy_above_hull_meV_per_atom": 58}, "notes_on_the_results": {"notes": ["By their coarse meshes of k-points, the list's energies can be several meV off.", "The runs in the list of orders had another structure, spin state or filling of the orbitals than the ground state, so their energies don't measure the coupling of its spins.", "The crystal's relaxation began in space group P-3m1 with 15 atoms in the primitive cell, and didn't keep that symmetry.", "The pairs that Cl bridges at over 140° are Cu–Cl–Cu at 4.72 Å (180°) and 4.93 Å (180°), all parallel; and Cu–Cl–Pu at 5.08 Å (166°) and 5.41 Å (167°), all opposed.", "This is the lowest state found from 12 collinear starts. The list's distances and energies, per Pu, are from rougher runs with fewer k-points, on the structure to which parallel spins first relaxed. With the two compared states relaxed and with the full k-points, the best other state whose large spins aren't parallel (spins opposed in 2/3 of the pairs at 7.03 Å and all at 8.98 Å) lies 6.5 meV per Pu higher. The list leaves out further states, from +28 up.", "Parallel spins gain 40 meV per Pu on leaving the crystal's symmetry, under which the electrons share a degenerate level's orbitals equally. That comes from filling some of those orbitals rather than others, together with the distortion, and mostly from the filling if the atoms hardly move.", "Spin–orbit coupling, which the search of orders leaves out, splits an f shell's levels by itself, so the real crystal may gain nothing by distorting.", "It is a half-metal, with its gap in the minority spin. r²SCAN puts the filled 5f levels of plutonium too high and the empty ones too low, which can close a gap, and then makes its magnetic order and spin polarisation unreliable.", "Spin–orbit coupling takes the ground state's density of states at the Fermi level from 0.23 to 0.31 per eV per atom."]}}